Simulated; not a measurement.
{"film": "amorphous La₂O₃", "guest": "Cu", "charge": "+1", "method": "Plane-wave PAW DFT in our DFT code, at Γ, in fixed periodic cells with one added atom of the guest. Many starts were proposed by a learned potential, and r²SCAN found every structure here, with a cutoff of 330 eV, coarse grids and a held total spin. Energies are single points at those structures, with a free spin and the program's search for lower electronic states, in r²SCAN, r²SCAN+rVV10 and PBEsol at 570 eV, and in HSE06 and DD-PBE0 at 510 eV. (The cutoffs are smooth, and the program's warnings quote their upper ends, 10% higher.) Another method may prefer another site, spin or path than r²SCAN's. DD-PBE0 is PBE0 with 1/ε∞ of exact exchange, here 0.24. A full shell with a wide gap was tested for a magnetic state only in r²SCAN. There is no spin–orbit coupling, and no thermal or zero-point term. A cell's highest filled and lowest empty Kohn–Sham levels are given where they lie at the guest, shifted for its images, which can put them outside the gap.", "cells": "The film is modelled by 6 periodic cells, with no surface, which were chosen from 9 for a low energy and a wide gap. First the learned potential PET-MAD-S 1.6 quenched them from the melt at a median rate of about 400 K/ps, with springs to keep hot anions from pairing. r²SCAN, in an earlier build of our DFT code, then aged each by keeping whichever of over 100 local disturbances lowered it, and r²SCAN+rVV10 relaxed it to zero stress. This record uses 2 of them. Cell 2 is left out, as its film partly crystallised during the searches.", "check_against_measurements": "This film and charge haven't been checked. In the method's main check, which it missed, singly charged ions' barriers in SiO₂ and As₂Se₃ were about a quarter too low. Six looser comparisons were from 56% too low to 31% too high, and four disputed or doubtful measurements were missed by factors of 2 to 9.", "known_errors": "Cells' barriers scatter by a median 21% of their mean. A missed chain leaves a barrier too high, and a missed site too low. Searched twice as hard from another seed, 11 barriers under 2.8 eV moved by a mean of 7% (37% at worst). Higher ones are usually too high: 11 moved by a mean of 12% (39% at worst), mostly downwards. The RPA, at r²SCAN's structures, differed from 113 full shells' barriers by a mean of 4%, and VASP's r²SCAN from 14 barriers by 1%. In cells four times as large, 9 barriers at charge +1 moved by a mean of 1.4%, and 3 other saddles weren't found again. Real films have rarer and deeper traps, and other defects, than a few small cells do.", "film_alone": {"atoms_in_a_cell": {"La": 42, "O": 63}, "density_g_per_cm3": 6.2, "r²SCAN_permittivity_at_Γ_as_a_median_of_three_cells": {"static": 26.45, "optical": 4.24}, "gap_at_Γ_eV": {"r²SCAN": 3.77, "r²SCAN+rVV10": 3.68, "PBEsol": 3.3, "HSE06": 4.79, "DD-PBE0": 5.44}}, "definitions": "A cell's barrier is the highest top on the lowest chain of hops found that takes the guest from its lowest site to a site at least 10 Å away, and counts from the lowest site. The search, in r²SCAN, pulled the guest from the low sites in many directions, ran elastic bands between some of them, converged the saddles that mattered, and relaxed to both sides of each. The other methods were run only at the first site and r²SCAN's one or two highest tops, so they can miss their own highest. It's that atom's own barrier, with no field and no other defect. The charge is the whole cell's, and the barrier has no correction for its images. The film's strain energy is that of its atoms as they stand, with the guest taken away, over the untouched film. Its lasting change compares the last site with the first, each emptied and relaxed. Two of the film's atoms count as bonded up to 0.33 Å over their covalent radii's sum, unless both are Si, Ge, B or P and they share two or more N, O or C neighbours. A bond is listed as broken or made only if their distance also changes by over 0.5 Å, and a metal's contacts with metals, Si or Ge aren't listed.", "this_charge's_mean_energy_over_the_stablest_at_mid-gap_eV": {"r²SCAN": 0.0, "HSE06": 0.0}, "mean_barrier_eV": {"r²SCAN": 2.23, "r²SCAN+rVV10": 2.23, "PBEsol": 2.06, "HSE06": 2.28, "DD-PBE0": 2.29}, "methods_spread_percent_of_r²SCAN's": 10, "methods_agree_on_the_cells'_order": true, "rates": {"about": "log₁₀ of the rate a second of such a move, from each method's mean barrier, with an assumed prefactor of 10¹³ a second, no field, and the film and the charge unchanged. An error of 0.2 eV is 1.5 powers of ten at 400 °C.", "100 °C": {"r²SCAN": -17.1, "r²SCAN+rVV10": -17.1, "PBEsol": -14.8, "HSE06": -17.8, "DD-PBE0": -17.9, "r²SCAN's_slowest_and_fastest_cells": [-20.2, -14.0]}, "400 °C": {"r²SCAN": -3.7, "r²SCAN+rVV10": -3.7, "PBEsol": -2.4, "HSE06": -4.1, "DD-PBE0": -4.1, "r²SCAN's_slowest_and_fastest_cells": [-5.4, -1.9]}}, "by_cell": {"cell 1": {"search": "11 paths that a learned potential proposed, 106 pulls and 5 bands met 109 sites and 48 converged saddles, in 9,485 force calls, of which the last 3,702 gained little or nothing.", "barrier_eV": {"r²SCAN": 2.45, "r²SCAN+rVV10": 2.46, "PBEsol": 2.23, "HSE06": 2.46, "DD-PBE0": 2.48, "RPA on r²SCAN's orbitals, at Γ only, with a screening cutoff of 400 eV": 2.56}, "r²SCAN": {"lowest_site": {"film's_bonds_changed": "none", "neighbours_Å": "O 1.76, O 1.79, La 3.18, La 3.71", "guest's_Bader_charge_e": 0.48, "cell's_moment_μB": 0, "highest_filled_level": {"over_the_film's_valence_edge_eV": 0.08, "share_on_the_guest": 0.54}, "film's_strain_energy_eV": 0.65, "atoms_within_3.6_Å_of_the_guest_xyz": "O 1.58 -0.75 0.21; O -1.63 0.74 0.06; La -1.92 -2.43 0.74; La 2.39 0.73 2.11; La -2.04 1.20 2.33; O 0.19 0.55 3.30; La -1.20 3.11 -0.86; O -1.49 -1.17 -2.97; La 3.17 -0.34 -1.59"}, "highest_top": {"distance_from_the_lowest_site_Å": 2.8, "film's_bonds_changed_since_then": {"broken": {"La–O": 1}, "made": {"La–O": 1}}, "neighbours_Å": "O 1.98, O 2.01, O 2.08, O 2.32, La 2.63, La 2.67", "guest's_Bader_charge_e": 0.66, "cell's_moment_μB": 0, "highest_filled_level": {"over_the_film's_valence_edge_eV": 1.12, "share_on_the_guest": 0.61}, "film's_strain_energy_eV": 1.78, "atoms_within_3.6_Å_of_the_guest_xyz": "O -0.57 -0.25 1.88; O 1.38 -0.74 -1.25; O -1.55 -0.80 -1.12; O 1.35 1.88 0.15; La 2.48 -0.09 0.87; La -2.50 0.70 0.63; La -0.18 -0.09 -2.95; O 1.69 -2.38 1.06; La 0.15 -3.04 -0.70"}, "hops": [{"top_eV": 2.45, "neighbours_at_the_top_Å": "O 1.98, O 2.01, O 2.08, O 2.32, La 2.63, La 2.67", "next_site_eV": 1.42, "neighbours_there_Å": "O 1.94, O 2.00, O 2.03, O 2.13, La 2.77, La 2.80", "guest_moves_Å": 4.3, "film's_largest_move_Å": 1.2}, {"top_eV": 1.89, "neighbours_at_the_top_Å": "O 1.96, O 2.11, O 2.16, O 2.24, La 2.81, La 2.86", "next_site_eV": 1.05, "neighbours_there_Å": "O 1.83, O 1.86, La 2.86", "guest_moves_Å": 4.3, "film's_largest_move_Å": 1.5, "lesser_sites_passed": 6}, {"top_eV": 2.12, "neighbours_at_the_top_Å": "O 1.83, O 1.87, La 2.79, La 2.88", "next_site_eV": 1.11, "neighbours_there_Å": "O 1.90, O 1.91, O 2.30, La 3.27", "guest_moves_Å": 5.9, "film's_largest_move_Å": 1.5, "lesser_sites_passed": 5}, {"top_eV": 2.37, "neighbours_at_the_top_Å": "O 1.97, O 2.01, O 2.06, La 2.66, La 2.80", "next_site_eV": 1.05, "neighbours_there_Å": "O 1.83, O 1.85, La 2.81, La 3.33", "guest_moves_Å": 4.6, "film's_largest_move_Å": 0.8, "lesser_sites_passed": 5}, {"top_eV": 2.18, "neighbours_at_the_top_Å": "O 1.85, O 1.85, La 2.77, La 2.79, La 3.30", "next_site_eV": 1.42, "neighbours_there_Å": "O 1.90, O 1.94, O 2.02, La 2.74", "guest_moves_Å": 4.1, "film's_largest_move_Å": 1.8, "lesser_sites_passed": 5}, {"top_eV": 2.42, "neighbours_at_the_top_Å": "O 1.88, O 2.00, O 2.17, O 2.37, La 2.63, La 2.78", "next_site_eV": 1.23, "neighbours_there_Å": "O 1.82, O 1.82, La 2.81, La 2.85", "guest_moves_Å": 4.7, "film's_largest_move_Å": 2.0, "lesser_sites_passed": 6}], "film's_bonds_changed_at_the_end": {"broken": {"La–O": 2}, "made": {"La–O": 2}}, "lasting_change_in_the_film_eV": 0.2}}, "cell 3": {"search": "172 pulls and 10 bands met 106 sites and 20 converged saddles, in 11,335 force calls, of which the last 4,180 gained little or nothing.", "barrier_eV": {"r²SCAN": 2.0, "r²SCAN+rVV10": 2.0, "PBEsol": 1.89, "HSE06": 2.1, "DD-PBE0": 2.1}, "r²SCAN": {"lowest_site": {"film's_bonds_changed": "none", "neighbours_Å": "O 1.82, O 1.82", "guest's_Bader_charge_e": 0.53, "cell's_moment_μB": 0, "highest_filled_level": {"over_the_film's_valence_edge_eV": 0.37, "share_on_the_guest": 0.62}, "film's_strain_energy_eV": 1.0, "atoms_within_3.6_Å_of_the_guest_xyz": "O -0.30 -1.70 0.57; O 0.82 1.56 -0.45; O 1.54 -0.01 2.45; La 2.21 -1.73 0.97; O -1.79 1.50 1.91; La 1.91 0.46 -2.32; La -1.57 -0.99 2.56; La -0.91 3.07 0.32; O -2.53 1.87 -1.12; O 3.33 -0.25 -0.46; La 2.88 1.80 1.08"}, "highest_top": {"distance_from_the_lowest_site_Å": 7.6, "film's_bonds_changed_since_then": {"broken": {"La–O": 8}, "made": {"La–O": 4}}, "neighbours_Å": "O 1.95, O 2.00, O 2.12, La 2.86, La 2.87", "guest's_Bader_charge_e": 0.61, "cell's_moment_μB": 0, "highest_filled_level": {"over_the_film's_valence_edge_eV": 1.06, "share_on_the_guest": 0.62}, "film's_strain_energy_eV": 2.11, "atoms_within_3.6_Å_of_the_guest_xyz": "O 0.22 1.25 -1.48; O 0.08 -0.91 1.79; O 0.59 -1.85 -0.86; O -2.41 -1.00 0.30; La -0.65 -0.80 -2.66; La -1.79 0.66 2.14; O -0.51 2.60 1.19; La 2.28 -1.51 1.07; La 1.78 2.47 0.05; O 2.90 0.67 0.96; La -0.98 -2.94 0.85"}, "hops": [{"top_eV": 0.6, "neighbours_at_the_top_Å": "O 1.88, O 1.99, O 2.30, La 3.72", "next_site_eV": 0.17, "neighbours_there_Å": "O 1.79, O 1.83, La 3.76", "guest_moves_Å": 2.2, "film's_largest_move_Å": 0.4, "lesser_sites_passed": 1}, {"top_eV": 1.78, "neighbours_at_the_top_Å": "O 1.88, O 1.89, O 2.26, La 2.67, La 2.73, La 2.78", "next_site_eV": 0.77, "neighbours_there_Å": "O 1.87, O 1.91, O 2.43", "guest_moves_Å": 4.9, "film's_largest_move_Å": 0.5, "lesser_sites_passed": 1}, {"top_eV": 1.64, "neighbours_at_the_top_Å": "O 1.99, O 2.14, O 2.21, O 2.32, La 2.78, La 2.83, La 2.88", "next_site_eV": 0.27, "neighbours_there_Å": "O 1.84, O 1.84, O 2.48, La 3.33", "guest_moves_Å": 4.8, "film's_largest_move_Å": 0.7, "lesser_sites_passed": 3}, {"top_eV": 2.0, "neighbours_at_the_top_Å": "O 1.95, O 2.00, O 2.12, La 2.86, La 2.87", "next_site_eV": 0.93, "neighbours_there_Å": "O 1.84, O 1.89, O 2.46, La 2.90", "guest_moves_Å": 4.1, "film's_largest_move_Å": 1.6, "lesser_sites_passed": 2}, {"top_eV": 1.66, "neighbours_at_the_top_Å": "O 1.93, O 2.01, O 2.21, O 2.57, La 2.90, La 2.92", "next_site_eV": 1.13, "neighbours_there_Å": "O 1.81, O 1.81", "guest_moves_Å": 1.8, "film's_largest_move_Å": 1.3}, {"top_eV": 1.95, "neighbours_at_the_top_Å": "O 1.93, O 2.00, O 2.15, O 2.44, La 2.62, La 2.70", "next_site_eV": 0.75, "neighbours_there_Å": "O 1.85, O 1.87, O 2.51, La 2.87, La 3.14", "guest_moves_Å": 4.1, "film's_largest_move_Å": 1.3, "lesser_sites_passed": 1}], "film's_bonds_changed_at_the_end": {"broken": {"La–O": 7}, "made": {"La–O": 4}}, "lasting_change_in_the_film_eV": 0.18}}}, "doubts": ["Some of these results are doubtful; see the notes after them."], "notes_on_the_results": {"doubts": ["In the single step over the highest top in cell 3, one of the film's atoms moves 1.4 Å, and the guest only 0.1 Å. That may be what frees the guest, or a lower chain may avoid it."]}, "run_times": ["further relaxations at one charge, in r²SCAN at the searches' cutoff, in our DFT code, 2 runs (106 atoms): 106 to 118 s each on one H200.", "a stretch of the search for hops, in r²SCAN at the searches' cutoff, in our DFT code, 3 runs (106 atoms): 435 to 1,445 s each on one H200.", "searches for saddles and their ends with a learned potential, and not DFT, 2 runs (106 atoms): 324 to 401 s each on one shared H100.", "saddles from proposed paths, in r²SCAN at the searches' cutoff, in our DFT code (106 atoms): 332 s on one H200.", "single points in r²SCAN, with the search for lower states, in our DFT code, 8 runs (105 to 106 atoms): 86 to 1,081 s each on 8 vCPUs (AMD EPYC, Intel Xeon).", "single points in r²SCAN, then r²SCAN+rVV10, then PBEsol, with the search for lower states, in our DFT code, 6 runs (106 atoms): 219 to 660 s each on 8 vCPUs (AMD EPYC, Intel Xeon).", "single points in HSE06, then DD-PBE0, with the search for lower states, in our DFT code, 6 runs (106 atoms): 18 to 23 s each on one H200.", "relaxations of the film with the guest taken out, in r²SCAN at the searches' cutoff, in our DFT code, 2 runs (105 atoms): 556 to 772 s each on 4 vCPUs (AMD EPYC).", "single point with r²SCAN, then the RPA, in our DFT code, 2 runs (106 atoms): 64 to 71 s each on one H200.", "single point with r²SCAN, then the RPA, in our DFT code (106 atoms): 71 s on one H100.", "bands that could complete a lower chain, in r²SCAN at the searches' cutoff, in our DFT code (106 atoms): 40 s on one H100."]}